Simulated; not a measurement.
{"formula": "V6O11", "space_group": "P-1", "property": "infrared spectrum", "method": {"name": "r²SCAN+U (U = 1 eV on V), from the harmonic vibrations at Γ and the Born charges, with those charges from Berry phases, and with the electronic permittivity in HSE06", "program": "dft", "known_error": "In our tests of r²SCAN on 200 measured infrared and Raman lines of 41 crystals, half of the frequencies were within 1.6% and nine in ten within 7%, soft ones worst, but no intensity was compared with a measurement; none of those tests was on a magnet."}, "notes": ["In our tests HSE06's electronic permittivity was 5% below the measured one in MnO, and 7 to 25% below PBEsol+U's in four oxides.", "By symmetry, the optical modes are 51Ag, seen in Raman spectra alone; and 48Au, seen in infrared spectra alone.", "Only a few kinds of bond are examined in naming a mode's motion, so it may also stretch others.", "The lines are at their harmonic, transverse frequencies. Stability away from Γ wasn't calculated. Intensities are areas, averaged over directions and for a mole of the formula as it's written. A relative one has the largest as 100, and is null where symmetry forbids the line. Only the main shares of the kinetic energy are given.", "The remaining notes are on the crystal's structure and ground state.", "In our tests on oxides, the gap in r²SCAN with a U missed measured ones by 0.5 eV on average, and was about as often too wide as too narrow.", "r²SCAN+U can choose the wrong magnetic order, or give one to a crystal that really has none."], "caution": "Some of these results are doubtful; see the notes after them.", "values": {"infrared_active_lines": 48, "strongest_line_cm-1": 615, "its_intensity_km_per_mol": 1491, "total_intensity_km_per_mol": 21826, "highest_polar_longitudinal_frequency_cm-1": 827, "lines": [{"frequency_cm-1": 122, "symmetry": "Ag", "relative_intensity": null, "raman_active": true, "kinetic_energy": "V 85%"}, {"frequency_cm-1": 124, "symmetry": "Au", "relative_intensity": 19, "raman_active": false, "kinetic_energy": "V 71%, O 29%"}, {"frequency_cm-1": 143, "symmetry": "Au", "relative_intensity": 11, "raman_active": false, "kinetic_energy": "V 66%, O 34%"}, {"frequency_cm-1": 148, "symmetry": "Ag", "relative_intensity": null, "raman_active": true, "kinetic_energy": "V 75%, O 25%"}, {"frequency_cm-1": 156, "symmetry": "Ag", "relative_intensity": null, "raman_active": true, "kinetic_energy": "V 71%, O 29%"}, {"frequency_cm-1": 159, "symmetry": "Au", "relative_intensity": 21, "raman_active": false, "kinetic_energy": "V 81%, O 19%"}, {"frequency_cm-1": 176, "symmetry": "Ag", "relative_intensity": null, "raman_active": true, "kinetic_energy": "V 55%, O 45%"}, {"frequency_cm-1": 181, "symmetry": "Ag", "relative_intensity": null, "raman_active": true, "kinetic_energy": "V 54%, O 46%"}, {"frequency_cm-1": 185, "symmetry": "Ag", "relative_intensity": null, "raman_active": true, "kinetic_energy": "V 58%, O 42%"}, {"frequency_cm-1": 194, "symmetry": "Au", "relative_intensity": 50, "raman_active": false, "kinetic_energy": "V 60%, O 40%"}, {"frequency_cm-1": 197, "symmetry": "Au", "relative_intensity": 3, "raman_active": false, "kinetic_energy": "V 88%"}, {"frequency_cm-1": 198, "symmetry": "Ag", "relative_intensity": null, "raman_active": true, "kinetic_energy": "V 70%, O 30%"}, {"frequency_cm-1": 204, "symmetry": "Au", "relative_intensity": 16, "raman_active": false, "kinetic_energy": "V 56%, O 44%"}, {"frequency_cm-1": 207, "symmetry": "Ag", "relative_intensity": null, "raman_active": true, "kinetic_energy": "V 70%, O 30%"}, {"frequency_cm-1": 212, "symmetry": "Ag", "relative_intensity": null, "raman_active": true, "kinetic_energy": "V 75%, O 25%"}, {"frequency_cm-1": 215, "symmetry": "Ag", "relative_intensity": null, "raman_active": true, "kinetic_energy": "V 65%, O 35%"}, {"frequency_cm-1": 218, "symmetry": "Au", "relative_intensity": 59, "raman_active": false, "kinetic_energy": "V 64%, O 36%"}, {"frequency_cm-1": 225, "symmetry": "Ag", "relative_intensity": null, "raman_active": true, "kinetic_energy": "V 65%, O 35%"}, {"frequency_cm-1": 231, "symmetry": "Ag", "relative_intensity": null, "raman_active": true, "kinetic_energy": "V 67%, O 33%"}, {"frequency_cm-1": 236, "symmetry": "Au", "relative_intensity": 3, "raman_active": false, "kinetic_energy": "V 60%, O 40%"}, {"frequency_cm-1": 239, "symmetry": "Au", "relative_intensity": 1, "raman_active": false, "kinetic_energy": "O 67%, V 33%"}, {"frequency_cm-1": 249, "symmetry": "Au", "relative_intensity": 23, "raman_active": false, "kinetic_energy": "V 67%, O 33%"}, {"frequency_cm-1": 250, "symmetry": "Ag", "relative_intensity": null, "raman_active": true, "kinetic_energy": "O 50%, V 50%"}, {"frequency_cm-1": 259, "symmetry": "Au", "relative_intensity": 0, "raman_active": false, "kinetic_energy": "V 51%, O 49%"}, {"frequency_cm-1": 262, "symmetry": "Ag", "relative_intensity": null, "raman_active": true, "kinetic_energy": "O 60%, V 40%"}, {"frequency_cm-1": 262, "symmetry": "Au", "relative_intensity": 3, "raman_active": false, "kinetic_energy": "O 56%, V 44%"}, {"frequency_cm-1": 278, "symmetry": "Ag", "relative_intensity": null, "raman_active": true, "kinetic_energy": "O 54%, V 46%"}, {"frequency_cm-1": 286, "symmetry": "Au", "relative_intensity": 6, "raman_active": false, "kinetic_energy": "O 77%, V 23%"}, {"frequency_cm-1": 288, "symmetry": "Ag", "relative_intensity": null, "raman_active": true, "kinetic_energy": "V 59%, O 41%"}, {"frequency_cm-1": 293, "symmetry": "Au", "relative_intensity": 23, "raman_active": false, "kinetic_energy": "O 72%, V 28%"}, {"frequency_cm-1": 294, "symmetry": "Ag", "relative_intensity": null, "raman_active": true, "kinetic_energy": "O 65%, V 35%"}, {"frequency_cm-1": 302, "symmetry": "Au", "relative_intensity": 25, "raman_active": false, "kinetic_energy": "O 72%, V 28%"}, {"frequency_cm-1": 303, "symmetry": "Ag", "relative_intensity": null, "raman_active": true, "kinetic_energy": "O 51%, V 49%"}, {"frequency_cm-1": 306, "symmetry": "Au", "relative_intensity": 38, "raman_active": false, "kinetic_energy": "O 81%, V 19%"}, {"frequency_cm-1": 314, "symmetry": "Au", "relative_intensity": 10, "raman_active": false, "kinetic_energy": "O 63%, V 37%"}, {"frequency_cm-1": 315, "symmetry": "Ag", "relative_intensity": null, "raman_active": true, "kinetic_energy": "O 73%, V 27%"}, {"frequency_cm-1": 319, "symmetry": "Ag", "relative_intensity": null, "raman_active": true, "kinetic_energy": "O 80%, V 20%"}, {"frequency_cm-1": 320, "symmetry": "Au", "relative_intensity": 41, "raman_active": false, "kinetic_energy": "O 64%, V 36%"}, {"frequency_cm-1": 323, "symmetry": "Au", "relative_intensity": 12, "raman_active": false, "kinetic_energy": "O 67%, V 33%"}, {"frequency_cm-1": 330, "symmetry": "Ag", "relative_intensity": null, "raman_active": true, "kinetic_energy": "O 65%, V 35%"}, {"frequency_cm-1": 335, "symmetry": "Au", "relative_intensity": 2, "raman_active": false, "kinetic_energy": "O 75%, V 25%"}, {"frequency_cm-1": 339, "symmetry": "Ag", "relative_intensity": null, "raman_active": true, "kinetic_energy": "O 68%, V 32%"}, {"frequency_cm-1": 342, "symmetry": "Au", "relative_intensity": 20, "raman_active": false, "kinetic_energy": "O 57%, V 43%"}, {"frequency_cm-1": 348, "symmetry": "Au", "relative_intensity": 15, "raman_active": false, "kinetic_energy": "O 57%, V 43%"}, {"frequency_cm-1": 350, "symmetry": "Ag", "relative_intensity": null, "raman_active": true, "kinetic_energy": "O 59%, V 41%"}, {"frequency_cm-1": 354, "symmetry": "Ag", "relative_intensity": null, "raman_active": true, "kinetic_energy": "O 53%, V 47%"}, {"frequency_cm-1": 370, "symmetry": "Au", "relative_intensity": 67, "raman_active": false, "kinetic_energy": "O 53%, V 47%"}, {"frequency_cm-1": 371, "symmetry": "Ag", "relative_intensity": null, "raman_active": true, "kinetic_energy": "V 52%, O 48%"}, {"frequency_cm-1": 380, "symmetry": "Au", "relative_intensity": 55, "raman_active": false, "kinetic_energy": "O 60%, V 40%"}, {"frequency_cm-1": 381, "symmetry": "Ag", "relative_intensity": null, "raman_active": true, "kinetic_energy": "O 54%, V 46%"}, {"frequency_cm-1": 395, "symmetry": "Au", "relative_intensity": 20, "raman_active": false, "kinetic_energy": "O 55%, V 45%"}, {"frequency_cm-1": 395, "symmetry": "Ag", "relative_intensity": null, "raman_active": true, "kinetic_energy": "O 76%, V 24%"}, {"frequency_cm-1": 398, "symmetry": "Au", "relative_intensity": 34, "raman_active": false, "kinetic_energy": "V 55%, O 45%"}, {"frequency_cm-1": 407, "symmetry": "Au", "relative_intensity": 31, "raman_active": false, "kinetic_energy": "O 83%, V 17%"}, {"frequency_cm-1": 409, "symmetry": "Ag", "relative_intensity": null, "raman_active": true, "kinetic_energy": "O 80%, V 20%"}, {"frequency_cm-1": 414, "symmetry": "Au", "relative_intensity": 65, "raman_active": false, "kinetic_energy": "O 63%, V 37%"}, {"frequency_cm-1": 416, "symmetry": "Ag", "relative_intensity": null, "raman_active": true, "kinetic_energy": "O 89%"}, {"frequency_cm-1": 421, "symmetry": "Au", "relative_intensity": 23, "raman_active": false, "kinetic_energy": "O 65%, V 35%"}, {"frequency_cm-1": 430, "symmetry": "Ag", "relative_intensity": null, "raman_active": true, "kinetic_energy": "O 66%, V 34%", "motion": "stretches V–O"}, {"frequency_cm-1": 430, "symmetry": "Au", "relative_intensity": 37, "raman_active": false, "kinetic_energy": "O 73%, V 27%"}, {"frequency_cm-1": 436, "symmetry": "Ag", "relative_intensity": null, "raman_active": true, "kinetic_energy": "O 82%, V 18%", "motion": "stretches V–O"}, {"frequency_cm-1": 451, "symmetry": "Au", "relative_intensity": 80, "raman_active": false, "kinetic_energy": "O 81%, V 19%", "motion": "stretches V–O"}, {"frequency_cm-1": 457, "symmetry": "Ag", "relative_intensity": null, "raman_active": true, "kinetic_energy": "O 88%", "motion": "stretches V–O"}, {"frequency_cm-1": 467, "symmetry": "Ag", "relative_intensity": null, "raman_active": true, "kinetic_energy": "O 84%, V 16%"}, {"frequency_cm-1": 468, "symmetry": "Au", "relative_intensity": 31, "raman_active": false, "kinetic_energy": "O 80%, V 20%", "motion": "stretches V–O"}, {"frequency_cm-1": 471, "symmetry": "Au", "relative_intensity": 87, "raman_active": false, "kinetic_energy": "O 82%, V 18%", "motion": "stretches V–O"}, {"frequency_cm-1": 472, "symmetry": "Ag", "relative_intensity": null, "raman_active": true, "kinetic_energy": "O 70%, V 30%"}, {"frequency_cm-1": 476, "symmetry": "Ag", "relative_intensity": null, "raman_active": true, "kinetic_energy": "V 55%, O 45%", "motion": "stretches V–O"}, {"frequency_cm-1": 480, "symmetry": "Au", "relative_intensity": 24, "raman_active": false, "kinetic_energy": "O 88%", "motion": "stretches V–O"}, {"frequency_cm-1": 489, "symmetry": "Au", "relative_intensity": 61, "raman_active": false, "kinetic_energy": "O 87%", "motion": "stretches V–O"}, {"frequency_cm-1": 490, "symmetry": "Ag", "relative_intensity": null, "raman_active": true, "kinetic_energy": "O 85%"}, {"frequency_cm-1": 496, "symmetry": "Ag", "relative_intensity": null, "raman_active": true, "kinetic_energy": "O 93%"}, {"frequency_cm-1": 502, "symmetry": "Ag", "relative_intensity": null, "raman_active": true, "kinetic_energy": "O 88%", "motion": "stretches V–O"}, {"frequency_cm-1": 508, "symmetry": "Au", "relative_intensity": 6, "raman_active": false, "kinetic_energy": "O 84%, V 16%", "motion": "stretches V–O"}, {"frequency_cm-1": 522, "symmetry": "Ag", "relative_intensity": null, "raman_active": true, "kinetic_energy": "O 79%, V 21%", "motion": "stretches V–O"}, {"frequency_cm-1": 526, "symmetry": "Au", "relative_intensity": 82, "raman_active": false, "kinetic_energy": "O 81%, V 19%", "motion": "stretches V–O"}, {"frequency_cm-1": 530, "symmetry": "Ag", "relative_intensity": null, "raman_active": true, "kinetic_energy": "O 89%", "motion": "stretches V–O"}, {"frequency_cm-1": 533, "symmetry": "Ag", "relative_intensity": null, "raman_active": true, "kinetic_energy": "O 86%", "motion": "stretches V–O"}, {"frequency_cm-1": 551, "symmetry": "Au", "relative_intensity": 34, "raman_active": false, "kinetic_energy": "O 86%", "motion": "stretches V–O"}, {"frequency_cm-1": 558, "symmetry": "Au", "relative_intensity": 14, "raman_active": false, "kinetic_energy": "O 94%", "motion": "stretches V–O"}, {"frequency_cm-1": 560, "symmetry": "Ag", "relative_intensity": null, "raman_active": true, "kinetic_energy": "O 91%", "motion": "stretches V–O"}, {"frequency_cm-1": 561, "symmetry": "Au", "relative_intensity": 10, "raman_active": false, "kinetic_energy": "O 84%, V 16%", "motion": "stretches V–O"}, {"frequency_cm-1": 564, "symmetry": "Ag", "relative_intensity": null, "raman_active": true, "kinetic_energy": "O 91%", "motion": "stretches V–O"}, {"frequency_cm-1": 566, "symmetry": "Au", "relative_intensity": 72, "raman_active": false, "kinetic_energy": "O 84%, V 16%", "motion": "stretches V–O"}, {"frequency_cm-1": 579, "symmetry": "Ag", "relative_intensity": null, "raman_active": true, "kinetic_energy": "O 90%", "motion": "stretches V–O"}, {"frequency_cm-1": 587, "symmetry": "Ag", "relative_intensity": null, "raman_active": true, "kinetic_energy": "O 94%", "motion": "stretches V–O"}, {"frequency_cm-1": 591, "symmetry": "Au", "relative_intensity": 23, "raman_active": false, "kinetic_energy": "O 93%", "motion": "stretches V–O"}, {"frequency_cm-1": 597, "symmetry": "Ag", "relative_intensity": null, "raman_active": true, "kinetic_energy": "O 87%", "motion": "stretches V–O"}, {"frequency_cm-1": 615, "symmetry": "Au", "relative_intensity": 100, "raman_active": false, "kinetic_energy": "O 85%, V 15%", "motion": "stretches V–O"}, {"frequency_cm-1": 630, "symmetry": "Ag", "relative_intensity": null, "raman_active": true, "kinetic_energy": "O 93%", "motion": "stretches V–O"}, {"frequency_cm-1": 635, "symmetry": "Au", "relative_intensity": 30, "raman_active": false, "kinetic_energy": "O 91%", "motion": "stretches V–O"}, {"frequency_cm-1": 657, "symmetry": "Au", "relative_intensity": 8, "raman_active": false, "kinetic_energy": "O 91%", "motion": "stretches V–O"}, {"frequency_cm-1": 676, "symmetry": "Au", "relative_intensity": 6, "raman_active": false, "kinetic_energy": "O 95%", "motion": "stretches V–O"}, {"frequency_cm-1": 684, "symmetry": "Ag", "relative_intensity": null, "raman_active": true, "kinetic_energy": "O 91%", "motion": "stretches V–O"}, {"frequency_cm-1": 712, "symmetry": "Ag", "relative_intensity": null, "raman_active": true, "kinetic_energy": "O 89%", "motion": "stretches V–O"}, {"frequency_cm-1": 720, "symmetry": "Au", "relative_intensity": 36, "raman_active": false, "kinetic_energy": "O 84%, V 16%", "motion": "stretches V–O"}, {"frequency_cm-1": 740, "symmetry": "Ag", "relative_intensity": null, "raman_active": true, "kinetic_energy": "O 79%, V 21%", "motion": "stretches V–O"}, {"frequency_cm-1": 755, "symmetry": "Au", "relative_intensity": 24, "raman_active": false, "kinetic_energy": "O 80%, V 20%", "motion": "stretches V–O"}, {"frequency_cm-1": 757, "symmetry": "Ag", "relative_intensity": null, "raman_active": true, "kinetic_energy": "O 83%, V 17%", "motion": "stretches V–O"}]}, "structure": {"cell": {"a": 5.477, "b": 6.959, "c": 9.631, "alpha": 89.21, "beta": 80.3, "gamma": 72.09}, "sites": [["V", "2i", 0.1772, 0.2991, 0.0697], ["V", "2i", 0.192, 0.7963, 0.0646], ["V", "2i", 0.241, 0.3538, 0.4125], ["V", "2i", 0.2378, 0.8563, 0.4219], ["V", "2i", 0.2902, 0.9394, 0.7634], ["V", "2i", 0.2996, 0.4245, 0.7482], ["O", "2i", 0.009, 0.5945, 0.1093], ["O", "2i", 0.0617, 0.9168, 0.2453], ["O", "2i", 0.0944, 0.1407, 0.471], ["O", "2i", 0.1246, 0.482, 0.6095], ["O", "2i", 0.184, 0.6994, 0.8568], ["O", "2i", 0.205, 0.0471, 0.9715], ["O", "2i", 0.3369, 0.2385, 0.2101], ["O", "2i", 0.366, 0.5771, 0.3457], ["O", "2i", 0.4053, 0.8041, 0.5721], ["O", "2i", 0.4426, 0.1433, 0.705], ["O", "2i", 0.4812, 0.3209, 0.9349]], "relaxed_in": "r²SCAN+U (U = 1 eV on V)", "starting_structure": "a calculated one from the Materials Project"}, "ground_state": {"method": "r²SCAN+U", "program": "dft", "energy_above_hull_meV_per_atom": 0, "magnetic_order": "ferromagnetic"}, "notes_on_the_results": {"notes": ["The second strongest line, at 471 cm⁻¹, is 87% as strong as the strongest, so a small error could make them change places.", "The Born charges, as means over directions and each element's atoms, are 4.33 for V and −2.36 for O. A line's dipole needn't follow from the mean Born charges, since their principal values run from 0.79 to 7.08 for V and from −4.60 to −0.66 for O.", "The remaining notes are on the crystal's structure and ground state.", "Learned potentials relaxed some other structures of this formula and put them higher, and DFT didn't calculate them, so one may still be lower."]}, "run_times": {"this_property": ["r²SCAN+U finite-difference Γ-point phonons with their ground state (34 atoms, 140 k-points, spin-polarised): 5.2 h on 16 vCPUs (AMD EPYC).", "r²SCAN+U single point with Berry-phase polarisation, 103 runs (34 atoms, 168 k-points, spin-polarised): 8.8 to 21 min each on 16 vCPUs, summing to 19 h.", "HSE06 single point (34 atoms, 30 k-points, spin-polarised): 25 min on 16 vCPUs (AMD EPYC).", "HSE06 DFPT permittivity and Born charges with their ground state (34 atoms, 30 k-points, spin-polarised): 2.9 h on 32 vCPUs (AMD EPYC).", "Together these used 490 vCPU-hours."]}}